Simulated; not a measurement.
{"material": "amorphous SiO₂/largely crystalline HfO₂ with an oxide layer of 50% Mo and 50% Pm", "family": "dipole layers between amorphous silica and largely crystalline hafnia", "design": {"dopant": "Mo", "codopant": "Pm", "share": 50}, "added_cations_1e14_per_cm2": {"Mo": 3.63, "Pm": 3.63}, "method": "Learned potentials made this structure. NEP89 quenched the two films, and PET-MAD relaxed them, and then, with every mass set to 25 u, melted the middle of the stack at 5000 K, held it at 3200 K for 4.5 ps, cooled it to 1400 K in 9 ps and then to 100 K, and relaxed it. r²SCAN in our DFT code at 500 eV (PAW, Γ point, dipole correction) then relaxed it for up to 12 steps, towards 0.12 eV/Å. Atoms tagged 0 stayed where the potentials put them, and those tagged 2 moved as one body. The undoped stacks' and crystalline oxides' values were calculated beforehand in our DFT code, with the same PAW files. A threshold shift is the vacuum step of a blank, which is the same stack with a layer of HfO₂, less this stack's. The learned potential is poor for open 4f shells, so it melted La in place of Pm, and only the DFT relaxation tells the two apart. There Pm is trivalent, with its 4f electrons held in the core, so their levels are left out of the gap.", "check_against_measurements": "This method missed its check: for six elements, differences between mean shifts were 0.32 V off, where 0.25 was allowed and predicting no change gives 0.44. That supports a large change's direction, and not its size. The other quantities are unchecked. No measured shift was compared for Mo. No measured shift was compared for Pm.", "limits": "There is no silicon channel, gate metal or fixed charge, and the layer was put at the interface by hand. The potentials have no explicit long-range electrostatics. PET-MAD's energies favour large dipoles more than r²SCAN's do, so it probably exaggerates differences between layers. The slab's free faces can set its gap. The melt's height is fixed by an assumed volume for each oxide, which the added thickness mostly repeats.", "note": "This is one small glass. Its step scatters from glass to glass by 0.6 to 1.2 V, depending on the layer, so only the mean of many is a prediction. A state's shares are as our DFT code divides it among the atoms, and another division would give other shares.", "caution": "Some of these results are doubtful; see the notes after them.", "zero_of_the_shifts": "The blank only adds HfO₂ to HfO₂, which should shift nothing, yet its vacuum step lies 0.26 ± 0.05 V from that of the stack with no layer, for an unknown cause. So the zero of these shifts is unsure by about that much, and those from the blank were mostly more negative than the measured ones.", "threshold_shift_of_all_cells_V": {"mean": -0.366, "standard_error": 0.074, "cells": 124, "mean_from_the_stack_with_no_layer": -0.095}, "r2SCAN": {"vacuum_step_hafnia_less_silica_eV": -1.774, "slab_gap_eV": 2.963, "highest_filled_state_shares": {"O": 0.95, "Si": 0.05, "Hf": 0.0, "Pm": 0.0, "Mo": 0.0}, "lowest_empty_state_shares": {"O": 0.38, "Si": 0.0, "Hf": 0.02, "Pm": 0.04, "Mo": 0.56}, "threshold_shift_V": 0.281, "largest_force_left_eV_per_angstrom": 0.257, "dopants": {"Mo": {"effective_coordination_number": 4.04, "oxygen_bond_angstrom": 1.78, "share_of_its_oxygens_on_Si": 0.06, "share_of_its_oxygens_on_Hf": 0.35}, "Pm": {"effective_coordination_number": 5.79, "oxygen_bond_angstrom": 2.386, "share_of_its_oxygens_on_Si": 0.16, "share_of_its_oxygens_on_Hf": 0.52}}, "Si_O_Si_bridges": 47, "oxygens_on_one_Si": 3, "O_O_bonds": 0}, "HSE06_on_that_structure": {"vacuum_step_hafnia_less_silica_eV": -1.907, "slab_gap_eV": 4.179}, "structure_from_the_learned_potentials": {"cell_angstrom": [10.5, 10.5, 30.0], "elements": "O Si Si O O Si Si O O Si O O Si O O O O O Si O O O O O O O O O Si O O Si O O O Si Si O O O Si O O O Si O O Si O O Si Si Si O Si O O O O Si O O Si Si Si O Si Si O O O O Hf Hf O Hf Hf O O O Hf Hf O O O O O O O O O O Hf O O O Hf Hf Hf O O O O O O Hf O Hf O O O O O O O O O Hf Hf Hf O O O Hf O O O Hf O O Hf Hf Hf O O Hf O O Hf O O Hf O Hf Pm O O O O O O O Pm O O O O Mo Pm Mo O O Mo Mo O O O Pm O O", "tags": "10001011111010010011000010101010111011110000100001011100011010100010011012111211221212221212222112122111222112121122222121111112121121222211112211111111111111111111111111", "positions_angstrom": [[10.351, 0.066, 9.947], [2.773, 7.508, 6.038], [5.548, 6.995, 6.843], [3.584, 1.217, 7.784], [2.682, 1.832, 10.047], [3.217, 6.475, 8.549], [0.048, 4.969, 10.469], [1.987, 1.023, 14.499], [4.282, 10.184, 10.051], [4.618, 9.99, 11.668], [8.293, 2.546, 9.122], [2.497, 7.604, 7.638], [2.275, 1.276, 12.951], [8.548, 8.969, 5.881], [0.393, 4.509, 6.617], [0.676, 8.878, 11.926], [6.854, 7.806, 7.355], [10.115, 5.268, 8.98], [3.954, 1.111, 9.343], [4.589, 8.467, 12.186], [9.142, 8.653, 8.451], [6.147, 5.694, 6.081], [2.276, 0.732, 5.651], [8.913, 0.657, 7.418], [1.286, 3.966, 10.609], [10.33, 0.14, 5.273], [0.723, 0.977, 12.328], [8.212, 4.478, 7.324], [10.45, 10.244, 11.543], [4.796, 1.503, 5.501], [9.22, 4.166, 11.129], [2.027, 4.667, 6.571], [2.751, 6.765, 10.078], [8.873, 10.313, 12.09], [5.268, 2.031, 9.691], [0.05, 9.358, 8.871], [5.337, 3.648, 9.524], [3.426, 0.288, 12.4], [6.13, 0.037, 11.956], [2.302, 7.197, 12.433], [6.69, 4.342, 6.782], [7.545, 0.778, 5.157], [4.416, 7.71, 5.886], [2.776, 3.269, 6.161], [7.556, 0.489, 11.383], [5.593, 3.934, 7.924], [2.401, 5.958, 5.603], [9.656, 5.201, 7.433], [9.346, 6.672, 6.822], [7.79, 2.112, 11.664], [8.824, 0.057, 5.886], [2.695, 3.236, 10.86], [1.43, 7.502, 11.022], [0.88, 8.219, 9.62], [1.202, 10.078, 5.978], [2.55, 5.073, 8.059], [4.798, 6.534, 8.203], [0.274, 6.299, 11.295], [3.97, 4.123, 10.287], [6.364, 1.635, 5.914], [6.645, 4.174, 10.353], [6.475, 1.238, 7.496], [7.975, 3.265, 10.528], [3.366, 1.736, 6.268], [7.773, 1.135, 8.48], [0.888, 9.844, 7.569], [3.728, 7.406, 13.072], [8.456, 7.984, 7.146], [6.737, 3.186, 5.669], [3.598, 7.71, 14.674], [7.521, 0.201, 9.775], [1.851, 8.677, 5.385], [4.661, 3.712, 20.651], [4.632, 2.184, 24.417], [8.513, 4.029, 18.719], [8.019, 3.446, 20.618], [1.3, 8.577, 20.722], [2.88, 1.036, 24.841], [1.03, 9.616, 19.035], [2.194, 2.634, 16.914], [2.878, 10.102, 23.314], [6.384, 10.1, 23.312], [9.876, 4.314, 21.062], [4.631, 3.437, 22.835], [3.46, 7.176, 17.931], [6.383, 8.728, 24.782], [9.881, 8.726, 24.793], [8.142, 8.689, 22.83], [0.806, 6.824, 19.905], [2.879, 6.288, 24.842], [5.807, 8.804, 16.945], [4.631, 0.713, 23.026], [9.879, 4.847, 23.318], [8.131, 5.965, 23.022], [6.382, 1.035, 24.84], [9.039, 2.242, 15.194], [7.915, 8.386, 20.689], [4.631, 7.435, 24.414], [2.729, 6.0, 19.384], [1.123, 8.689, 22.83], [8.133, 3.439, 22.833], [8.071, 9.619, 19.102], [6.07, 7.621, 20.123], [10.087, 1.024, 17.446], [1.13, 0.716, 23.025], [2.878, 4.848, 23.32], [4.63, 5.962, 23.027], [1.265, 3.39, 20.672], [6.441, 9.948, 21.218], [6.382, 3.477, 24.788], [9.869, 9.506, 21.107], [8.133, 0.716, 23.022], [7.075, 4.402, 13.825], [0.622, 1.687, 19.958], [1.13, 3.438, 22.838], [2.877, 8.728, 24.782], [6.381, 6.287, 24.841], [8.133, 2.183, 24.416], [6.381, 4.849, 23.317], [2.398, 7.603, 16.262], [4.632, 8.687, 22.83], [2.828, 4.782, 21.207], [7.284, 1.462, 17.581], [6.576, 0.653, 19.234], [2.448, 5.443, 16.139], [3.124, 2.46, 20.216], [6.47, 4.639, 21.225], [8.132, 7.435, 24.413], [2.82, 9.954, 21.194], [9.877, 3.475, 24.792], [9.844, 0.252, 19.374], [8.824, 2.526, 17.154], [1.128, 7.436, 24.414], [4.525, 5.021, 19.157], [9.878, 6.283, 24.842], [9.881, 10.097, 23.316], [9.881, 1.032, 24.843], [1.128, 5.964, 23.026], [4.621, 8.9, 20.747], [5.141, 10.36, 14.63], [8.64, 6.764, 19.88], [9.911, 5.734, 18.736], [2.881, 3.478, 24.793], [1.13, 2.182, 24.42], [2.716, 0.832, 18.638], [2.95, 9.583, 16.622], [4.753, 10.201, 19.26], [8.536, 6.523, 17.195], [6.054, 2.396, 20.061], [1.071, 3.667, 14.501], [3.134, 7.498, 20.664], [5.476, 5.386, 15.988], [0.014, 0.163, 15.114], [1.268, 4.535, 18.965], [2.73, 2.781, 12.429], [0.718, 8.384, 15.39], [0.486, 6.877, 17.278], [5.984, 5.718, 14.332], [6.045, 6.657, 17.976], [1.425, 4.006, 16.181], [10.218, 4.223, 16.816], [9.596, 6.184, 14.588], [9.614, 7.348, 15.913], [4.732, 10.056, 16.241], [8.773, 8.851, 15.646], [8.414, 1.519, 20.155], [4.633, 5.999, 13.093], [9.339, 3.931, 13.694], [6.902, 7.133, 14.425], [4.741, 1.082, 17.12]]}, "structure_after_r2SCAN": {"cell_angstrom": [10.5, 10.5, 30.0], "elements": "O Si Si O O Si Si O O Si O O Si O O O O O Si O O O O O O O O O Si O O Si O O O Si Si O O O Si O O O Si O O Si O O Si Si Si O Si O O O O Si O O Si Si Si O Si Si O O O O Hf Hf O Hf Hf O O O Hf Hf O O O O O O O O O O Hf O O O Hf Hf Hf O O O O O O Hf O Hf O O O O O O O O O Hf Hf Hf O O O Hf O O O Hf O O Hf Hf Hf O O Hf O O Hf O O Hf O Hf Pm O O O O O O O Pm O O O O Mo Pm Mo O O Mo Mo O O O Pm O O", "tags": "10001011111010010011000010101010111011110000100001011100011010100010011012111211221212221212222112122111222112121122222121111112121121222211112211111111111111111111111111", "positions_angstrom": [[10.468, 0.066, 9.963], [2.773, 7.508, 6.038], [5.548, 6.995, 6.843], [3.584, 1.217, 7.784], [2.7, 1.902, 10.003], [3.217, 6.475, 8.549], [0.036, 4.928, 10.447], [2.102, 1.559, 14.477], [4.264, 10.237, 10.016], [4.639, 10.036, 11.608], [8.308, 2.532, 9.154], [2.497, 7.604, 7.638], [2.395, 1.43, 12.928], [8.548, 8.969, 5.881], [0.393, 4.509, 6.617], [0.834, 8.875, 11.896], [6.854, 7.806, 7.355], [10.115, 5.268, 8.98], [3.97, 1.165, 9.327], [4.473, 8.483, 11.956], [9.142, 8.653, 8.451], [6.147, 5.694, 6.081], [2.276, 0.732, 5.651], [8.913, 0.657, 7.418], [1.323, 4.011, 10.514], [10.33, 0.14, 5.273], [0.833, 0.956, 12.388], [8.212, 4.478, 7.324], [10.558, 10.238, 11.563], [4.796, 1.503, 5.501], [9.272, 4.13, 11.178], [2.027, 4.667, 6.571], [2.737, 6.769, 10.073], [8.965, 10.278, 12.046], [5.291, 2.058, 9.703], [0.05, 9.358, 8.871], [5.398, 3.672, 9.531], [3.537, 0.395, 12.436], [6.196, -0.094, 11.896], [2.317, 7.048, 12.447], [6.69, 4.342, 6.782], [7.545, 0.778, 5.157], [4.416, 7.71, 5.886], [2.776, 3.269, 6.161], [7.614, 0.424, 11.359], [5.593, 3.934, 7.924], [2.401, 5.958, 5.603], [9.656, 5.201, 7.433], [9.346, 6.672, 6.822], [7.765, 2.035, 11.655], [8.824, 0.057, 5.886], [2.742, 3.32, 10.775], [1.455, 7.485, 11.019], [0.796, 8.135, 9.615], [1.202, 10.078, 5.978], [2.55, 5.073, 8.059], [4.798, 6.534, 8.203], [0.252, 6.24, 11.364], [4.023, 4.199, 10.233], [6.364, 1.635, 5.914], [6.703, 4.171, 10.374], [6.475, 1.238, 7.496], [8.009, 3.226, 10.595], [3.366, 1.736, 6.268], [7.773, 1.135, 8.48], [0.888, 9.844, 7.569], [3.699, 7.57, 13.047], [8.456, 7.984, 7.146], [6.737, 3.186, 5.669], [3.539, 8.396, 14.432], [7.568, 0.158, 9.745], [1.851, 8.677, 5.385], [5.31, 4.78, 20.425], [5.28, 3.251, 24.185], [9.019, 5.138, 18.547], [8.627, 4.504, 20.42], [1.946, 9.654, 20.485], [3.529, 2.102, 24.609], [1.694, 10.686, 18.783], [2.664, 3.533, 16.836], [3.527, 11.168, 23.082], [7.032, 11.166, 23.08], [10.524, 5.372, 20.811], [5.279, 4.504, 22.603], [4.02, 8.175, 17.664], [7.032, 9.794, 24.55], [10.53, 9.793, 24.561], [8.79, 9.756, 22.599], [1.476, 7.89, 19.695], [3.527, 7.355, 24.61], [6.339, 9.855, 16.775], [5.28, 1.779, 22.794], [10.527, 5.913, 23.086], [8.779, 7.031, 22.79], [7.03, 2.102, 24.608], [9.47, 3.438, 14.994], [8.554, 9.476, 20.446], [5.279, 8.501, 24.182], [3.355, 7.04, 19.171], [1.771, 9.755, 22.599], [8.782, 4.506, 22.602], [8.719, 10.708, 18.857], [6.721, 8.74, 19.795], [10.433, 2.055, 17.172], [1.778, 1.782, 22.793], [3.526, 5.914, 23.088], [5.278, 7.028, 22.796], [1.925, 4.42, 20.432], [7.078, 11.019, 20.999], [7.031, 4.543, 24.556], [10.525, 10.608, 20.871], [8.781, 1.782, 22.79], [7.662, 5.428, 13.542], [1.301, 2.753, 19.621], [1.778, 4.504, 22.606], [3.525, 9.794, 24.55], [7.029, 7.353, 24.609], [8.781, 3.249, 24.184], [7.029, 5.915, 23.085], [2.702, 8.625, 16.165], [5.28, 9.754, 22.599], [3.472, 5.835, 20.984], [7.677, 2.62, 17.364], [7.228, 1.725, 19.041], [2.91, 6.39, 16.148], [3.782, 3.53, 19.954], [7.101, 5.729, 21.012], [8.781, 8.501, 24.181], [3.464, 11.028, 20.96], [10.525, 4.541, 24.56], [10.502, 1.322, 19.108], [9.257, 3.65, 16.952], [1.776, 8.502, 24.183], [5.181, 6.111, 18.954], [10.526, 7.35, 24.611], [10.53, 11.163, 23.084], [10.529, 2.098, 24.611], [1.777, 7.03, 22.795], [5.27, 9.985, 20.5], [5.545, 11.255, 14.402], [9.365, 7.841, 19.851], [10.488, 6.757, 18.64], [3.529, 4.544, 24.561], [1.778, 3.248, 24.188], [3.35, 1.877, 18.437], [3.507, 10.49, 16.467], [5.376, 11.34, 19.045], [8.94, 7.652, 17.172], [6.723, 3.435, 19.968], [1.57, 4.642, 14.415], [3.799, 8.582, 20.394], [6.268, 6.064, 16.001], [-0.004, 1.208, 14.945], [1.876, 5.58, 18.768], [2.788, 2.908, 12.335], [0.97, 9.572, 15.438], [0.901, 7.899, 17.13], [6.385, 6.431, 14.273], [6.463, 7.733, 17.698], [1.928, 4.936, 16.105], [10.729, 5.255, 16.706], [9.919, 7.293, 14.52], [9.941, 8.463, 15.843], [5.218, 11.065, 16.048], [8.992, 9.889, 15.492], [9.084, 2.608, 19.863], [4.75, 6.321, 13.394], [9.944, 5.213, 13.556], [6.918, 8.033, 14.222], [5.132, 2.152, 16.801]]}, "notes_on_the_results": {"known_limit": "Where our DFT code holds a lanthanide's 4f shell in the core, it uses pslibrary's PAW files with an added f projector. That projector was set by agreement with VASP, so a repeat in VASP isn't wholly independent. "}, "run_times": ["melt and quench of 2 cells with the learned potential PET-MAD, 64 runs (170 atoms): 2,472 to 7,018 s each on 4 vCPUs (AMD EPYC, Intel Xeon).", "r²SCAN relaxation in our DFT code, 126 runs (170 atoms): 130 to 1,284 s each on 16 vCPUs (AMD EPYC, Intel Xeon).", "HSE06 single point in our DFT code, 4 runs (170 atoms): 498 to 1,972 s each on 16 vCPUs (AMD EPYC, Intel Xeon)."]}